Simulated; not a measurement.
{"formula": "GaO", "space_group": "Immm", "property": "spin–orbit splittings at the band edges", "method": {"name": "r²SCAN with spin–orbit coupling", "program": "dft", "known_error": "In our tests on 11 semiconductors with no atom heavier than tellurium, r²SCAN's split-off energies were typically 5% under the measured ones (in Carrier and Wei, arXiv:cond-mat/0403409), while its gaps are usually too narrow, and its spin splittings have had only one test against measurement (Sakano et al., arXiv:1205.3005)."}, "notes": ["The bands, and so the gap, were made self-consistent with spin–orbit coupling, with no atom moved.", "The crystal has an inversion, which with time reversal keeps every level twofold, so no band's spins are split.", "Coordinates of k are in the reciprocal axes of the conventional cell.", "The remaining notes are on the crystal's structure and ground state.", "The crystal lies 73 meV per atom above another structure of this formula, one from our own calculations in space group Pbca.", "The gap in r²SCAN is typically 20 to 30% too narrow, by our tests."], "structure": {"cell": {"a": 3.29, "b": 3.954, "c": 8.229}, "sites": [["Ga", "4i", 0, 0, 0.1472], ["O", "4j", 0.5, 0, 0.2734]], "relaxed_in": "r²SCAN", "starting_structure": "a calculated one from the Alexandria database"}, "values": {"r²SCAN_gap_without_the_coupling_eV": 2.41, "r²SCAN_gap_with_the_coupling_eV": 2.41, "valence_top_at": "near k = (0.14, 0, 1)", "conduction_bottom_at": "zone-boundary point k = (0, 0, 1)", "valence_spin_splitting_meV": 0, "valence_spin_splitting_coefficient_α_eV_Å": 0, "conduction_spin_splitting_meV": 0, "conduction_spin_splitting_coefficient_α_eV_Å": 0}, "ground_state": {"method": "r²SCAN", "program": "dft", "energy_above_hull_meV_per_atom": 73, "magnetic_order": "none"}, "notes_on_the_results": {"notes": ["Without the coupling, neither edge is a threefold level that lies clear of the other bands, so no split-off energy is given."]}, "run_times": {"this_property": ["r²SCAN+SOC single point with band energies (4 atoms, 160 k-points, with a search for the band edges over many further k-points): 12 s on 4 vCPUs (AMD EPYC)."]}}